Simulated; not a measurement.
{"property": "XPS core-level shifts at a defect", "host": "β-Si₃N₄", "formula": "Si3N4", "space_group": "P6_3/m", "defect": "B on a site of Si next to Si on a site of N", "symbol": "B_Si–Si_N(+2)", "charge": 2, "series": ["Core-level shifts of B in β-Si₃N₄", "Core-level shifts of the host's atoms around a guest on a site of Si next to Si on a site of N in β-Si₃N₄"], "method": "Every value is calculated by DFT, and not measured, in the plane-wave PAW program VASP 6.6.1. The cell has 168 sites, on a lattice from r²SCAN in our DFT code, with one mean-value k-point, a cutoff of 410 eV and the PAW files B_GW, N and Si_GW. The start is the lowest state of this charge in an earlier search of many sites, shapes and spins, in r²SCAN and HSE06. Its relaxation is in the meta-GGA r²SCAN, as a closed shell. That state's bonds, charges and core levels are used to choose at most three atoms, within 5.5 Å of the defect. On that structure, r²SCAN, the screened hybrid HSE06 and the GGA PBEsol give each one's binding energy as the difference of two total energies (ΔSCF), without and with a whole core hole. Its electron leaves the cell, the valence electrons relax, and the atoms and the other core electrons are held. The hole has no spin, and there is no spin–orbit coupling. Such an energy holds a constant of the PAW file, so only its shift is given, from a reference in the same supercell. Our own code aligns each cell with the perfect one by its far atoms' core levels, and takes out the potential of a charged defect's images, as Kumagai and Oba's point charges (Phys. Rev. B 89, 195205) in the crystal's calculated static permittivity. Bader charges are from critic2, with the smooth valence density summed in the whole density's basins, so they can differ from all-electron ones. The warm-ups start from neutral atoms' density, which in a charged cell draws a harmless warning from VASP's mixer (BRMIX).", "definitions": "A positive shift is to a higher binding energy. It's that between two peaks of one sample, with one Fermi level, in the limit of few defects. A defect that moves the Fermi level also moves all the peaks together, which isn't counted. A charged defect's own potential is counted, with no screening by free carriers or by a nearby defect of the other sign. The initial-state part is from the Kohn–Sham core level in the ground state, and the screening part is the rest, which is negative where the electrons screen the hole better than at the reference. The final state is the one that an SCF with a closed shell reached, and there are no satellites, widths or intensities. Few atoms lie beside a dilute defect, so a shift doesn't show that its peak could be seen. A small v is a vacancy.", "lab_check": "This method missed its lab check, whose mark was a mean miss of 25%. On 36 shifts of a host's atom with one or two known bonds changed, r²SCAN's mean miss was 0.63 eV, or 56% of the measured shifts' mean size (59% in HSE06 and 52% in PBEsol). Of the 34 that were measured at 0.3 eV or more, it gave 33 the right sign and 1 almost no shift, but it gave the smaller shift of Si–H in silicon the wrong sign. All are lines of O, C, Si, Ge or As, so no metal's line was checked, and none was measured at a lone defect in a bulk crystal. They are of the same bond at a surface, at an interface or in a film, where its strain, screening and charge differ. Our shift was too large in 13 of the 14 where our defect was charged (mostly O–H), and too small in 15 of the 22 where it was neutral. On 6 shifts between two forms of a guest, mostly in heavily doped or implanted samples, r²SCAN's mean miss was 2.55 eV (89%), with every sign right. Most of that miss is from two shifts in SiO₂ between forms of opposite charge, which it made about 2.5 times too large.", "known_error": "In our tests in r²SCAN, a cell about twice as large moved 35 shifts at 16 charged defects by a mean 0.02 eV (1.5% of their mean size) and at most 0.08, and 12 shifts at 6 neutral ones by a mean 0.04 eV (6%) and at most 0.15, at a deep defect in silicon. A cutoff of 600 eV with harder PAW files for the light elements moved 20 shifts by a mean 0.01 eV (0.7%). Like atoms' core levels in the perfect cells differ by up to 0.04 eV, and mostly by under 0.01, so a shift of under 0.1 eV means little. Searching 61 defects again, with three times the random moves, found a lower state at 7 of their 183 stable charges (4%).", "notes": ["In our test on one pair of gas molecules, the frozen core of this PAW file for B made the B 1s shift 7% larger than all-electron ΔSCF's in PySCF.", "In our tests on a few gas molecules, the frozen core of this PAW file for Si made Si 2p shifts about 10% larger than all-electron ΔSCF's in PySCF with bonds to F or Cl, and about 20% with bonds to O."], "lines": [{"line": "B 1s", "atom": "B2", "which": "the defect's own B", "neighbours_in_r²SCAN": "3 N at 1.44 to 1.58 Å", "against": "the line of B_Si(-1) in the same crystal", "shift_eV": {"r²SCAN": 1.91, "HSE06": 2.02, "PBEsol": 1.76}, "agreement_between_methods": "The three methods agree on the sign. They span 0.26 eV, or 14% of their mean size.", "parts_in_r²SCAN_eV": {"initial_state": 2.03, "screening": -0.12}, "alignment_and_images_included_in_r²SCAN_eV": 1.36, "reference_sites_in_r²SCAN": [{"neighbours": "4 N at 1.60 to 1.62 Å", "Bader_charge_e": 2.23}]}, {"line": "Si 2p", "atom": "Si1", "which": "part of the defect itself, on no site of Si's own or sharing one", "neighbours_in_r²SCAN": "2 N at 1.88 to 2.02 Å, 2 Si at 2.22 to 2.32 Å and 1 B at 2.35 Å", "against": "the line of Si in the perfect crystal", "agreement_between_methods": "The three methods agree on the sign. They span 0.20 eV, or 77% of their mean size.", "parts_in_r²SCAN_eV": {"initial_state": 0.84, "screening": -0.68}, "alignment_and_images_included_in_r²SCAN_eV": 0.85, "reference_sites_in_r²SCAN": [{"neighbours": "4 N at 1.73 to 1.74 Å", "Bader_charge_e": 3.08}]}, {"line": "N 1s", "atom": "N3", "which": "the N whose bonds the defect changes most, or one of several such, which is on or near a site of its own, 1.4 Å from the nearest part of the defect", "neighbours_in_r²SCAN": "1 B at 1.44 Å and 2 Si at 1.77 Å", "against": "the line of N on the same kind of site in the perfect crystal", "shift_eV": {"r²SCAN": 1.41, "HSE06": 1.44, "PBEsol": 1.36}, "shift_from_the_mean_line_of_all_its_sites_eV": {"r²SCAN": 1.51, "HSE06": 1.54, "PBEsol": 1.45}, "agreement_between_methods": "The three methods agree on the sign. They span 0.08 eV, or 6% of their mean size.", "parts_in_r²SCAN_eV": {"initial_state": 1.63, "screening": -0.22}, "alignment_and_images_included_in_r²SCAN_eV": 0.84, "reference_sites_in_r²SCAN": [{"is_this_atom's": true, "share": 0.75, "neighbours": "3 Si at 1.73 to 1.74 Å", "Bader_charge_e": -2.31, "shift_from_the_mean_eV": 0.1}, {"share": 0.25, "neighbours": "3 Si at 1.73 Å", "Bader_charge_e": -2.31, "shift_from_the_mean_eV": -0.3}]}], "structure_in_r²SCAN": {"shape": "One Si lies 0.81 Å from a 3-fold site of N, with 2 N at 1.88 to 2.02 Å, 2 Si at 2.22 to 2.32 Å and 1 B at 2.35 Å. One B lies 0.77 Å from a 4-fold site of Si, with 3 N at 1.44 to 1.58 Å. Those two atoms are 2.35 Å apart. The site of N that holds Si is of kind 2 of 2, which has 3 Si at 1.73 Å in the perfect crystal.", "largest_force_eV_per_Å": 0.03, "triplet_above_the_closed_shell_at_this_structure_and_k_point_eV": 2.16, "nearest_and_most_shifted_atoms": {"columns": "atom, x, y and z (Å from the defect's middle), and initial-state shift (eV; B 1s, N 1s and Si 2p) from its own site in the perfect crystal, or for one of the defect's own atoms from its reference", "rows": ["Si1 -0.921 -0.594 0.416 +0.84", "B2 0.922 0.594 -0.416 +2.03", "N3 0.297 1.884 -0.337 +1.63", "N4 1.209 -0.145 -1.648 +1.44", "N5 1.001 -0.235 0.922 +2.93", "N6 -1.271 -0.553 2.262 +3.11", "Si7 -1.426 -2.645 -0.270 +0.45", "Si8 -2.748 0.646 -0.287 +0.75", "Si9 0.364 0.227 2.563 +1.92", "Si10 0.133 2.859 -1.799 +0.81", "Si11 2.746 -1.021 -1.757 +0.93", "Si12 0.325 0.179 -3.144 +0.99", "N13 3.543 -0.511 -0.305 +0.95", "Si14 0.134 2.861 1.130 +1.06", "N15 -2.299 -2.975 1.179 +0.94", "Si16 -1.488 -2.392 2.574 +1.41", "Si17 2.726 -1.062 1.091 +1.46", "Si18 -2.749 0.552 2.575 +1.33"]}, "references": {"B_Si(-1)": "One B lies on a 4-fold site of Si, with 4 N at 1.60 to 1.62 Å."}, "primitive_cell_Å": ["0.0000 0.0000 -2.9061", "3.8027 -6.5865 0.0000", "-7.6055 0.0000 0.0000"], "supercell_matrix": [[0, 2, 1], [0, 1, -1], [-4, -1, 0]], "nearest_image_Å": 13.2}, "run_times": ["r²SCAN relaxation in VASP, with core levels and a triplet's single point, 2 runs (168 atoms): 603 to 969 s each on 16 vCPUs (AMD EPYC).", "r²SCAN relaxation of the perfect cell in VASP, with core levels and Bader charges (168 atoms): 447 s on 16 vCPUs (AMD EPYC).", "r²SCAN single point in VASP, and its Bader charges in critic2, 3 runs (168 atoms): 189 to 265 s each on 16 vCPUs (AMD EPYC).", "r²SCAN single points without a core hole and with each, in VASP, from a semilocal warm-up, 4 runs (168 atoms): 382 to 1,075 s each on 16 vCPUs (AMD EPYC, Intel Xeon).", "HSE06 single point without a core hole, in VASP, from a semilocal warm-up, 3 runs (168 atoms): 684 to 722 s each on 16 vCPUs (AMD EPYC, Intel Xeon).", "HSE06 single point with a core hole, in VASP, from a semilocal warm-up, 7 runs (168 atoms): 665 to 1,195 s each on 16 vCPUs (AMD EPYC, Intel Xeon).", "PBEsol single points without a core hole and with each, in VASP, from a semilocal warm-up, 4 runs (168 atoms): 148 to 486 s each on 16 vCPUs (AMD EPYC, Intel Xeon).", "PBEsol single point without a core hole, in VASP, from a semilocal warm-up (168 atoms): 168 s on 16 vCPUs (AMD EPYC)."]}